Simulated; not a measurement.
{"formula": "Y2O3", "space_group": "Ia-3", "property": "point defect", "of": {"defect": "As on Y's site", "site": ["Y", "8a", 0, 0, 0]}, "method": {"name": "HSE06 supercell at one k-point, with the atoms relaxed from where r²SCAN left them after a search in PBEsol, and corrected for its size, with r²SCAN's changes of energy in a larger supercell of 160 atoms", "program": "VASP 6.6.1, with our DFT code for the band gap and the permittivities, and pydefect 0.10.1 for the correction", "known_error": "This sort of defect wasn't checked systematically, but donors' levels deeper than 0.1 eV were 0.3 eV from measured ones on average, and anion vacancies' 0.5 eV; those tests had no larger supercell and no relaxation in the hybrid. This method failed a later check on impurities of many sorts, though it would have passed without the cases in Ge. It missed 11 of 52 measured levels, and we allowed at most a fifth. With each missed one put at a band edge, it was off by 17% of the gap on average, and a guess of mid-gap by 24%. That leaves out 54 more, which it hadn't settled or hadn't been run for. Of the 33 in hosts other than Ge it missed 2, and was off by 9%, against that guess's 24%."}, "notes": ["Only the nearest neighbours are listed, so longer bonds may be left out. An element's sites are numbered in the order in which the structure lists them.", "The remaining notes are on the crystal's structure and ground state.", "The gap in r²SCAN is typically 20 to 30% too narrow, by our tests."], "caution": "Some of these results are doubtful; see the notes after them.", "values": {"host_band_gap_eV": 5.65, "stable_charges": [2, 0, -2], "transition_levels": [{"charges": "+2/0", "above_valence_band_eV": 2.44, "below_conduction_band_eV": 3.21}, {"charges": "0/-2", "above_valence_band_eV": 4.42, "below_conduction_band_eV": 1.24}]}, "structure": {"cell": {"a": 10.61}, "sites": [["Y", "8a", 0, 0, 0], ["Y", "24d", 0.2826, 0, 0.25], ["O", "48e", 0.0983, 0.1408, 0.6299]], "relaxed_in": "r²SCAN", "starting_structure": "a measured one from the Crystallography Open Database"}, "ground_state": {"method": "r²SCAN", "program": "our DFT code", "energy_above_hull_meV_per_atom": 0, "magnetic_order": "none"}, "notes_on_the_results": {"notes": ["Charges from +2 to −2 were calculated, in a supercell of 80 atoms whose images lie 10.6 Å apart. There, at one mean-value k-point, away from Γ, VASP relaxed 56 defect structures with PBEsol, and then, with r²SCAN, the best at each charge that the defect held. A relaxation stops, often at its first step in the second functional, once it is predicted to gain under 4 meV more in the first or 8 meV in the second, and that gain is counted. One that runs out of steps may have up to 50 meV left. The size correction (after Kumagai and Oba) uses a static permittivity of 12.8. Each of two sites of Y had its own search through the charges. The numbers here are for the site Y1, on which the defect costs least in r²SCAN, to within 0.05 eV, at a charge of 0.", "VASP then relaxed the perfect cell and five of the defect's structures in HSE06, on the same lattice. The perfect cell's atoms moved by up to 0.01 Å, which gained 0.01 eV, and the defect's structures were given the same moves beforehand. The valence-band top is the perfect cell's highest level, moved by r²SCAN's step from its k-point to the true top, and the gap of 5.7 eV is HSE06's by our DFT code.", "With r²SCAN, VASP also relaxed the states that are stable or nearly so in a larger supercell, of 160 atoms whose images lie 15.0 Å apart, and corrected them likewise. That changed their energies by −0.05 eV at +2, −0.08 eV at +1, +0.03 eV at 0, 0.00 eV at −1 and −0.05 eV at −2. HSE06 wasn't run in that cell, and its energies at those charges are given the same changes.", "As the Fermi level rises through the gap, the defect's charge goes from +2 to 0, then −2. (+2/0) lies 2.44 eV above the valence-band top and 3.21 eV below the conduction-band bottom. It takes more than one electron at once (negative U), and there the charge +1 lies 0.59 eV higher. (0/−2) lies 4.42 eV above the valence-band top and 1.24 eV below the conduction-band bottom. It takes more than one electron at once (negative U), and there the charge −1 lies 0.54 eV higher.", "Counting from the valence-band top, the study from r²SCAN's energies, in the same gap, has (+2/0) at 2.49 eV; (0/−2) at 4.38 eV.", "At a charge of +2, it has 6 O at 1.90 Å, where Y had 6 O at 2.29 Å. At a charge of 0, it has 3 O at 1.86 Å, where Y had 6 O at 2.29 Å (of which 3 O are now 2.78 to 2.87 Å away), and lies 0.4 Å off the site. At a charge of −2, it has 3 O at 2.14 Å, where Y had 6 O at 2.29 Å (of which 3 O are now 3.21 Å away), and lies 1.0 Å off the site.", "The defect's own relaxation in HSE06 gained 0.02 eV at +2, 0.12 eV at +1, 0.05 eV at 0, 0.01 eV at −1 and 0.01 eV at −2.", "The levels on the other site are only for information, and are from r²SCAN's energies in the first supercell, counted from HSE06's valence-band top. On Y2 it costs 0.07 eV more in mid-gap, and has (+2/0) at 2.32 eV; (0/−2) at 4.11 eV; (−2/−4) at 5.07 eV.", "HSE06 often makes so wide a gap too narrow, by a few tenths of an eV or, in the widest, by over 2 eV, so levels may lie further from one edge or both than is given, and one just inside the true gap may be missed.", "The functionals r²SCAN, HSE06 and DD-RSH-CAM agree that this defect can turn positive (a donor level) or negative (an acceptor level), and that it is stable at a charge of +2, 0 and −2. A level counts here however deep it is, and needn't dope the crystal. Of the levels that can be compared, (+2/0) differs most: r²SCAN, HSE06 and DD-RSH-CAM put it 44%, 43% and 49% of the way up their gaps, and differ by 6% of the gap. These results aren't independent: each hybrid starts from r²SCAN's structures and spins and tries no other charge, and r²SCAN takes HSE06's band edges.", "Across a series of dopants on Y's site in this crystal, r²SCAN, HSE06 and DD-RSH-CAM mostly agree on the trend of the levels that all three give as values. Among 10 dopants, 11 pairs of those levels have the same charges and lie at least 5% of the gap apart in some functional, and all three put 9 of these pairs in the same order. That leaves out any level that one of them doesn't settle, on which they may agree less. On whether a dopant can turn positive, negative, both or neither anywhere in the gap, they agree for 6 of the 8 whose stable charges all three give.", "The remaining notes are on the crystal's structure and ground state.", "Only estimates put some other structures of this formula higher, so one may still be lower. They rest partly on a stored DFT result in ABINIT's r²SCAN, shifted by a fit to the scale of our DFT code's r²SCAN, and partly on structures that a learned potential relaxed, and DFT didn't."]}, "run_times": {"this_property": ["Our DFT code, r²SCAN single point (40 atoms, 3×3×3 k-mesh): 11 s on 4 vCPUs (Intel Xeon 6975P-C).", "Our DFT code, HSE06 single point with band energies (40 atoms, 2×2×2 k-mesh, bands at 2 k-points): 1.7 min on 16 vCPUs (AMD EPYC).", "Our DFT code, r²SCAN single point with band energies (40 atoms, 32 k-points, bands at 4 k-points): 79 s on 4 vCPUs (AMD EPYC 7R43).", "Our DFT code, r²SCAN DFPT Γ-point phonons, permittivity and Born charges with their ground state (40 atoms, 3×3×3 k-mesh, further k-points of its own for the field's response): 6 s on one H100 GPU.", "pydefect, finite-size charge corrections, 60 runs: 2 to 3 s each on 4 vCPUs, summing to 2.4 min.", "Its runs, timed or not, include those on the perfect crystal, and the semilocal search for the defect's structures."]}}